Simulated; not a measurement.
{"formula": "Sr3(BO3)2", "space_group": "Pnnm", "property": "Bader charges", "method": {"name": "r²SCAN, with Bader's analysis of the density", "program": "our DFT code", "known_error": "In our tests on over 100 crystals, our DFT code's and VASP's mean charges of an element differed by 0.01 e in the median, and by about 0.3 e at most, in perchlorates, where our DFT code's match a calculation with all the electrons."}, "notes": ["A Bader charge is not an oxidation state: in a salt it's usually smaller, and in an alloy it also counts how the atoms share the space.", "Our own script averages the atoms' charges, and gives any maximum of the density on a bond between two like atoms of a non-metal or metalloid to those atoms.", "The remaining notes are on the crystal's structure and ground state.", "The gap in r²SCAN is typically 20 to 30% too narrow, by our tests."], "values": {"mean_charges_e": {"Sr": 1.64, "B": 2.39, "O": -1.62}, "mean_basin_volumes_Å3": {"Sr": 17.8, "B": 1.6, "O": 17.2}}, "structure": {"cell": {"a": 5.011, "b": 6.572, "c": 9.711}, "sites": [["Sr", "2a", 0, 0, 0], ["Sr", "4f", 0, 0.5, 0.188], ["B", "4g", 0.4686, 0.2622, 0], ["O", "4g", 0.265, 0.6856, 0], ["O", "8h", 0.167, 0.7261, 0.377]], "relaxed_in": "r²SCAN", "starting_structure": "a guess, made by putting other elements into another crystal's structure, and relaxing or resizing it with learned potentials"}, "ground_state": {"method": "r²SCAN", "program": "our DFT code", "energy_above_hull_meV_per_atom": 59, "magnetic_order": "none"}, "notes_on_the_results": {"notes": ["The remaining notes are on the crystal's structure and ground state.", "The crystal lies 59 meV per atom above another structure of this formula, a measured one (COD 1100067) in space group R-3c."]}, "run_times": {"this_property": ["Our DFT code, r²SCAN single point with Bader charges (22 atoms, 120 k-points): 38 s on 4 vCPUs (AMD EPYC)."]}}